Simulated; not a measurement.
{"formula": "ZnHfTeO6", "space_group": "P-31c", "property": "band gap under pressure", "method": {"name": "r²SCAN, from cells of slightly less and more volume with the shape and atoms relaxed, at 0 K", "program": "dft", "known_error": "In our tests of r²SCAN on nine mostly stiff crystals without moments, the gap's dE/d ln V was on average 1.0 eV from the measured one and its dE/dP 7 meV per GPa, though a soft crystal's error per GPa can be many times that."}, "notes": ["The slopes leave out spin–orbit coupling, which can change them.", "The remaining notes are on the crystal's structure and ground state.", "The gap in r²SCAN is typically 20 to 30% too narrow, by our tests."], "values": {"gap_slope_with_pressure_meV_per_GPa": 39.3, "gap_slope_with_log_volume_eV": -5.02, "least_direct_gap_slope_with_log_volume_eV": -4.41, "hydrostatic_bulk_modulus_GPa": 128}, "structure": {"cell": {"a": 5.261, "c": 8.89}, "sites": [["Zn", "2b", 0, 0, 0], ["Hf", "2c", "1/3", "2/3", 0.25], ["Te", "2d", "2/3", "1/3", 0.25], ["O", "12i", 0.0223, 0.362, 0.6315]], "relaxed_in": "r²SCAN", "starting_structure": "a calculated one from the Alexandria database"}, "ground_state": {"method": "r²SCAN", "program": "dft", "energy_above_hull_meV_per_atom": 149, "band_gap_eV": 2.96, "band_gap_with_spin_orbit_eV": 2.96, "magnetic_order": "none"}, "notes_on_the_results": {"notes": ["With 2% less and more volume (steps of 0.02 in ln V), and the shape and atoms relaxed, the pressure changes by +2.69 and −2.42 GPa, which is a bulk modulus of 128 GPa. Each 1% of volume changes a by 0.19% and c by 0.61%.", "The r²SCAN gap changes by +101 meV when squeezed and by −100 meV when stretched, so dE/d ln V is −5.02 eV and dE/dP is 39.3 meV per GPa.", "The least direct gap changes by +86 meV when squeezed and by −90 meV when stretched, so its dE/d ln V is −4.41 eV and its dE/dP is 34.5 meV per GPa.", "The remaining notes are on the crystal's structure and ground state.", "The crystal lies 149 meV per atom above another structure of this formula, one from our own calculations in space group P321."]}, "run_times": {"this_property": ["r²SCAN relaxation in a fixed cell, 5 runs (18 atoms, 245 k-points): from 8 s (3 steps) to 19 s (2 steps) on 16 vCPUs, summing to 60 s.", "r²SCAN single point with band energies, 3 runs (18 atoms, 48 k-points, bands at 26 k-points): 22 to 32 s each on 4 vCPUs (Intel Xeon), summing to 85 s.", "Together these used 22 vCPU-minutes."]}}